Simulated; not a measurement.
{"formula": "K4BaGe3O9", "space_group": "C2", "property": "refractive index and optical absorption", "method": {"name": "r²SCAN by independent particles, moved to HSE06's gap, without excitons, local fields, phonons or spin–orbit coupling", "program": "dft", "known_error": "In our tests on 54 crystals with direct gaps over 1.2 eV, it missed the refractive index measured below the gap by 3% on average, while Abbe numbers were about a quarter too high, and absorption near the edge was often only half the measured."}, "notes": ["The remaining notes are on the crystal's structure and ground state.", "The gap in r²SCAN is typically 20 to 30% too narrow, by our tests."], "values": {"refractive_index_at_long_wavelengths": 1.65, "electronic_permittivity": 2.72, "refractive_index_at_589_nm": 1.67, "refractive_index_at_589_nm_by_polarisation": {"at 18° from c": 1.66, "at 18° from a": 1.67, "along b": 1.67}, "birefringence_at_long_wavelengths": 0.01, "birefringence_at_589_nm": 0.01, "abbe_number": 47, "onset_of_direct_absorption_at_1_per_μm_eV": 5.38, "onset_above_band_gap_eV": 0.25, "onset_of_direct_absorption_at_10_per_μm_eV": 6.28, "direct_absorption_at_589_nm_per_μm": 0, "efficiency_of_an_ideal_solar_cell_0.5_μm_thick_by_direct_absorption_percent": 0.0}, "structure": {"cell": {"a": 8.369, "b": 12.365, "c": 11.375, "beta": 90.69}, "sites": [["K", "2a", 0, 0, 0], ["K", "2a", 0, 0.4043, 0], ["K", "2b", 0, 0.4289, 0.5], ["K", "2b", 0, 0.9412, 0.5], ["K", "4c", 0.0535, 0.6289, 0.7549], ["K", "4c", 0.2256, 0.9272, 0.7504], ["Ba", "4c", 0.0087, 0.1853, 0.2741], ["Ge", "4c", 0.1976, 0.7065, 0.024], ["Ge", "4c", 0.1949, 0.6983, 0.4671], ["Ge", "4c", 0.2219, 0.8836, 0.2409], ["O", "2a", 0, 0.6511, 0], ["O", "2b", 0, 0.6463, 0.5], ["O", "4c", 0.0732, 0.4028, 0.7478], ["O", "4c", 0.1002, 0.993, 0.2608], ["O", "4c", 0.1536, 0.7791, 0.3377], ["O", "4c", 0.173, 0.8352, 0.0957], ["O", "4c", 0.2003, 0.0865, 0.5773], ["O", "4c", 0.2127, 0.1137, 0.8837], ["O", "4c", 0.2165, 0.2376, 0.1091], ["O", "4c", 0.2309, 0.2785, 0.4212]], "relaxed_in": "r²SCAN", "starting_structure": "a measured one from the Crystallography Open Database"}, "ground_state": {"method": "r²SCAN", "program": "dft", "energy_above_hull_meV_per_atom": 5, "magnetic_order": "none"}, "notes_on_the_results": {"notes": ["Every transition is moved up by 1.07 eV, which makes the least direct gap 5.15 eV, as in HSE06. That is also its band gap, to within 0.02 eV.", "The transition across r²SCAN's least direct gap, at Γ, is weak: its Kane energy 2|p|²/m is 0.12 eV, as a mean over polarisations. The first transition at that point whose mean Kane energy is 1 eV or more lies 0.23 eV higher.", "The polarisations' onsets lie close together: their spread, from where one reaches 1 per μm to where all do, is 0.04 eV.", "Up to 12 eV, the mean ε₂, smoothed by 0.1 eV, has peaks of 2.5 at 8.6 eV and 2.3 at 9.9 eV.", "The onsets share the error of HSE06's gap. In our tests on crystals other than halides to which it gave 4 to 6 eV, HSE06 missed 14 measured band gaps by 0.4 eV on average, nearly always too narrow, and 28 edges of absorption by as much, either way."]}, "run_times": {"this_property": ["HSE06 single point with band energies (34 atoms, 12 k-points, bands at 6 k-points): 86 s on 16 vCPUs (AMD EPYC).", "r²SCAN single point with independent-particle optics (34 atoms, 30 k-points, 270 bands, k·p interpolation between the k-points): 53 s on 16 vCPUs (AMD EPYC).", "r²SCAN single point with independent-particle optics (34 atoms, 30 k-points, 1 k-point for the optics, 74 empty bands): 36 s on 16 vCPUs (AMD EPYC).", "Together these used 47 vCPU-minutes."]}}